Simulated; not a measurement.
{"formula": "BaNb4O11", "space_group": "P6_322", "property": "piezoelectric response", "method": {"name": "r²SCAN, from the Berry phases and stresses of strained cells, the Born charges and the vibrations at Γ, at 0 K", "program": "dft", "known_error": "In our tests of r²SCAN on three crystals like wurtzite, d₃₃ was 2 to 20% from the measured one, and a soft crystal's coefficients, or those whose electrons' and atoms' parts largely cancel, can be much further off."}, "notes": ["The coefficients are the independent ones of one domain, in Voigt's notation, with x along a and y in the plane of a and b. e is for a held strain, and d for a free crystal.", "The remaining notes are on the crystal's structure and ground state.", "In a wide-gap oxide of Ti, V, Nb, Ta, Mo or W, the gap in r²SCAN is typically 0 to 15% below the measured edge of absorption, by our tests."], "structure": {"cell": {"a": 6.335, "c": 12.458}, "sites": [["Ba", "2c", "1/3", "2/3", 0.25], ["Nb", "2d", "1/3", "2/3", 0.75], ["Nb", "6g", 0.6474, 0, 0], ["O", "4f", "1/3", "2/3", 0.0329], ["O", "6g", 0.2405, 0, 0], ["O", "12i", 0.0716, 0.437, 0.6519]], "relaxed_in": "r²SCAN", "starting_structure": "a calculated one from the Materials Project"}, "values": {"largest_longitudinal_e_C_per_m2": null, "largest_longitudinal_d_pC_per_N": null, "largest_shear_d_pC_per_N": null, "size_of_hydrostatic_d_pC_per_N": null, "largest_longitudinal_g_mV_m_per_N": null, "largest_thickness_coupling_k2_percent": null, "largest_shear_thickness_coupling_k2_percent": null, "largest_clamped_film_e31f_C_per_m2": null, "largest_harvesting_figure_GPa": null, "e_C_per_m2": null, "d_pC_per_N": null}, "ground_state": {"method": "r²SCAN", "program": "dft", "energy_above_hull_meV_per_atom": 22, "magnetic_order": "none"}, "notes_on_the_results": {"notes": ["No reliable coefficients were found. With the atoms free, the lowest eigenvalue of the elastic constants, which counts a shear's constant twice, is −170.8 GPa, and still −158.9 GPa with the vibrations and strains stiffened by their likely error, so in this method the structure is mechanically unstable. The lowest eigenvalue belongs to the strain ε₆, with x along a and y in the plane of a and b. What the strained cells gave in r²SCAN follows. Those numbers are for a cell that is held in this shape, and don't count as results. Elastic constants, with the atoms free and no field: C₁₁ = 99.0, C₁₂ = 270, C₁₃ = 120, C₃₃ = 389 and C₄₄ = 89.5 GPa. Piezoelectric stress coefficient, with x along a and y in the plane of a and b: e₁₄ = −0.73 C/m²."]}, "run_times": {"this_property": ["r²SCAN DFPT Γ-point phonons, permittivity and Born charges with their ground state (32 atoms, 32 k-points, further k-points of its own for the field's response): 1.8 min on 16 vCPUs (AMD EPYC).", "r²SCAN DFPT Γ-point phonons with their ground state (32 atoms, 108 k-points): 6.5 min on 16 vCPUs (AMD EPYC).", "r²SCAN single point with Berry-phase polarisation, 5 runs (32 atoms, 32 k-points): 80 s to 2.6 min each on 4 vCPUs (AMD EPYC), summing to 9.6 min.", "Together these used 2.8 vCPU-hours."]}}